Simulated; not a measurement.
{"fragment": "CH3Cl", "formula": "CH3Cl", "face": "Mo₃Si(110)", "about": "Part of a network of reactions for the thermal atomic layer deposition of Mo3Si on itself. The slab was cut from the crystal at rev-vdW-DF2's lattice (a = 4.891 Å), and is 6.7 Å thick, with its lowest 44% of atoms held and Si outermost. In rev-vdW-DF2 it had the lowest surface energy of 15 endings of 5 low-index faces that aren't polar, each in its smallest cell, at chemical potentials midway between those of the film's equilibria with its two neighbouring solids. In rev-vdW-DF2's tests of this slab with Cl, CO and an adatom, a finer k-mesh than the energies' moved an energy of adsorption by up to 0.008 eV (0.5%), a wider cell (where the site was the same) by 0.005 eV (0.3%), and more held layers by 0.05 eV (3.1%), where the percentages are of those energies' mean size.", "method": "Plane-wave PAW DFT. rev-vdW-DF2 made the structures and vibrations, from starts that learned potentials proposed, and r²SCAN+rVV10, optB88-vdW and RPBE are single points on those structures. optB88-vdW is close kin to rev-vdW-DF2, so their agreement shows little, and RPBE has no dispersion, so it binds large fragments too weakly. A star marks what is adsorbed. Each fragment is alone in its cell on a clean face, where a film that grows is crowded and rough. Energies are electronic, with no zero-point energy unless they say so. The slab is Mo48Si24, with its lowest 32 atoms held, in a cell of 1.35 nm² by 25 Å, with a dipole correction. Its k-mesh is 2×2 shifted for structures and 3×3 shifted for energies, which are extrapolated from a Gaussian smearing of 0.2 eV. Each energy had a search for lower electronic states. rev-vdW-DF2's also tested for a magnet, and the other methods have spin only where it found one. Free molecules and solids were relaxed in rev-vdW-DF2 too, in cells and meshes of their own, and each method has one cutoff for them and the slab. Atoms count as bonded within 1.22 times the sum of their covalent radii plus 0.1 Å, and hollows of different stacking aren't told apart. Wavenumbers are with the slab held still, so by the reduced mass the stretch of a bond to one of its atoms is too low, by up to about half where that atom is much the lighter.", "search": "The learned potential PET-MAD relaxed 40 starts, which were made by docking it at random sites. It then tried 16 changes to the lowest. Another learned potential relaxed 96 more starts. DFT relaxed 5 of the proposed structures.", "known_errors": ["Against 9 binding energies of H, O and small molecules on Ru, Rh and Ir, derived from measurements, the mean absolute error was 0.33 eV (29% of the mean size) in rev-vdW-DF2, 0.49 (43%) in r²SCAN+rVV10, 0.33 (29%) in optB88-vdW and 0.29 (25%) in RPBE. In rev-vdW-DF2, all of them were too strong. RPBE's error is mostly that of NH₃ and two alkanes, which it binds too weakly or not at all. In rev-vdW-DF2, 7 differences between them of over 0.2 eV (0.61 on average) were 25% off, and 100% had the right sign. So rev-vdW-DF2 missed our pass mark (0.2 eV and 25%, with differences under 50% off and 85% right in sign). Trends between faces are barely tested. No measured case had a halogen, a precursor or a large ligand, or was on Mo or a compound.", "A random 75 early fragments were searched again, about three times as hard and from another seed. In rev-vdW-DF2 that found a state over 0.1 eV lower (3% of a mean formation energy) in 6 of them, by at most 0.8 eV. The larger ones among them had had about 50 to 65 starts on PET-MAD, where later ones have 112."], "adsorption_energy_eV": {"reaction": "CH3Cl(g) → CH3Cl*", "rev-vdW-DF2": -0.52, "r²SCAN+rVV10": -0.57, "optB88-vdW": -0.55, "RPBE": 0.08, "range": "0.65 eV, 151% of their mean size (0.05 eV without RPBE)", "signs": "differ, but only by RPBE's"}, "formation_energy_eV": {"reaction": "CH4(g) + HCl(g) → CH3Cl* + H2(g)", "rev-vdW-DF2": 0.33, "r²SCAN+rVV10": 0.37, "optB88-vdW": 0.28, "RPBE": 1.02, "range": "0.74 eV, 148% of their mean size (0.09 eV without RPBE)", "signs": "agree"}, "desorption": {"about": "Whole, by detailed balance with an ideal gas, assuming that every collision sticks with no barrier, on 15 sites a nm². It may react sooner. The adsorbate's atoms vibrate harmonically on a rigid slab, with imaginary modes and those under 50 cm⁻¹ raised to that, which understates the entropy of what is loosely bound.", "°C": [200, 300, 400], "rev-vdW-DF2_zero_point_change_on_adsorbing_eV": 0.03, "free_energy_of_adsorption_at_10_Pa_eV": {"rev-vdW-DF2": [0.59, 0.8, 1.02], "r²SCAN+rVV10": [0.54, 0.76, 0.97], "optB88-vdW": [0.56, 0.78, 0.99]}, "log10_rate_constant_per_s": {"rev-vdW-DF2": [10.3, 11.1, 11.6], "r²SCAN+rVV10": [9.8, 10.7, 11.2], "optB88-vdW": [10.0, 10.8, 11.4], "range": [0.5, 0.4, 0.4]}, "unbound_at_this_structure_or_too_weakly_bound_for_a_rate_in": ["RPBE"]}, "in_rev-vdW-DF2": {"bonded": "Cl to 1 Mo", "bonds_to_the_slab_Å": {"Cl5–Mo(s)": [2.7]}, "own_bonds_Å": {"C1–H2": 1.09, "C1–H3": 1.09, "C1–H4": 1.09, "C1–Cl5": 1.81}, "bader_charge_e": -0.01, "bader_charges_e": {"C1": 0.1, "H2": 0.06, "H3": 0.06, "H4": 0.06, "Cl5": -0.29}, "work_function_eV": {"clean": 4.7, "with_it": 4.24}, "d_band_centre_of_the_bonded_atoms_when_clean_eV": -0.28, "largest_move_of_a_slab_atom_Å": 0.12, "wavenumbers_cm-1": "50 66 83 114 125 168 646 986 988 1310 1405 1414 2970 3072 3089", "poses_and_their_eV_above_it_on_the_structures_mesh": [["Cl to 1 Mo", 0.0], ["no bond to the slab", 0.22]], "structure_Å": "C1 0.00 0.00 2.81; H2 -0.02 -0.03 3.90; H3 1.01 -0.12 2.41; H4 -0.47 0.91 2.41; Cl5 -0.98 -1.41 2.23; Mo(s) -1.00 -1.45 -0.47"}, "run_times": ["a search for a fragment's poses with the learned potential PET-MAD (77 atoms): 195 s on 16 vCPUs (AMD EPYC).", "relaxations with a learned potential, and not DFT (77 atoms): 16 s on one shared H100.", "rev-vdW-DF2 relaxation of a slab, 6 runs (72 to 77 atoms): 31 to 359 s each on 16 vCPUs (AMD EPYC).", "rev-vdW-DF2 single point on a slab, with a search for lower electronic states, 3 runs (72 to 77 atoms): 15 to 376 s each on 16 vCPUs (AMD EPYC).", "r²SCAN+rVV10 single point on a slab, with a search for lower electronic states, 2 runs (72 to 77 atoms): 108 to 401 s each on 16 vCPUs (AMD EPYC, Intel Xeon).", "optB88-vdW single point on a slab, with a search for lower electronic states, 2 runs (72 to 77 atoms): 43 to 90 s each on 16 vCPUs (AMD EPYC).", "RPBE single point on a slab, with a search for lower electronic states, 2 runs (72 to 77 atoms): 35 to 59 s each on 16 vCPUs (AMD EPYC).", "rev-vdW-DF2 force constants of an adsorbate by finite differences in the DFT code (77 atoms): 702 s on 16 vCPUs (AMD EPYC)."]}